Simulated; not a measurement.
{"formula": "SrMg2Sb2", "space_group": "P-3m1", "property": "point defect", "of": {"defect": "Al on Mg's site"}, "method": {"name": "r²SCAN+rVV10 supercell at one k-point, searched from several starting structures in PBEsol, corrected for its size, and set against HSE06's band edges", "program": "VASP 6.6.1, with our DFT code for the band edges and the permittivity, and pydefect 0.10.1 for the correction"}, "notes": ["Charges from +1 to −1 were calculated, in a supercell of 50 atoms whose images lie 11.3 Å apart. There, at one mean-value k-point, away from Γ, VASP relaxed ten defect structures with PBEsol, and then, with r²SCAN+rVV10, the best at each charge that the defect held. A relaxation stops, often at its first step in the second functional, once it is predicted to gain under 4 meV more in the first or 8 meV in the second, and that gain is counted. One that runs out of steps may have up to 50 meV left. The size correction (after Kumagai and Oba) uses a static permittivity of 13.2 to 14.6 by axis.", "Only the nearest neighbours are listed, so longer bonds may be left out.", "The remaining notes are on the crystal's structure and ground state.", "The gap in r²SCAN+rVV10 is typically 20 to 30% too narrow, by our tests.", "With spin–orbit coupling a gap in r²SCAN+rVV10 is usually too narrow, so it needn't be nearer the real one than the gap without."], "caution": "Some of these results are doubtful; see the notes after them.", "values": {"host_band_gap_eV": 1.5, "stable_charges": [1, 0], "transition_levels": [{"charges": "+1/0", "above_valence_band_eV": 1.48, "below_conduction_band_eV": 0.02, "kind": "shallow donor"}], "formation_energy_with_fermi_level_at_valence_band_top_eV": {"+1": -0.49, "0": 0.98}, "formation_energy_with_fermi_level_in_mid_gap_eV": 0.26, "growth_for_these_energies": {"favours_the_defect": "most", "chemical_potentials_from_elements_at_0_K_eV": {"Al": 0.0, "Mg": -0.83}, "in_equilibrium_with": ["elemental Al", "solid AlSb from the Materials Project", "solid Sr₃Al₂Sb₄ (structure by analogy)"]}}, "structure": {"cell": {"a": 4.708, "c": 7.821}, "sites": [["Sr", "1a", 0, 0, 0], ["Mg", "2d", "1/3", "2/3", 0.3723], ["Sb", "2d", "1/3", "2/3", 0.7429]], "relaxed_in": "r²SCAN+rVV10", "starting_structure": "a measured one from the Crystallography Open Database"}, "ground_state": {"method": "r²SCAN+rVV10", "program": "our DFT code", "energy_above_hull_meV_per_atom": 0, "magnetic_order": "none"}, "notes_on_the_results": {"notes": ["Aligned by the mean electrostatic potential, HSE06's valence-band top lies 0.18 eV below r²SCAN+rVV10's, and its conduction-band bottom 0.04 eV above r²SCAN+rVV10's, whose gap is 1.28 eV with the supercell's settings. These values leave out spin–orbit coupling, which narrows the ground state's gap by 0.21 eV. Unless it is said below, a deep level stays put while those edges move, so its depth changes by that edge's shift.", "The level (+1/0) is shallow: no deeper state of its electron was found by a search that began in PBEsol, and a hydrogen-like model with a calculated band mass of 0.32 free-electron masses binds it by roughly 0.023 eV.", "At a charge of +1, it has 4 Sb at 2.75 Å and 3 Mg at 3.41 Å, where Mg had 4 Sb at 2.86 to 2.90 Å and 3 Mg at 3.37 Å.", "At a charge of −1 the extra electrons spread widely from each of the search's usual starting structures that settled in PBEsol, whose conduction band lies too low. So four distorted starting structures were relaxed again at a k-point where that band lies 0.38 eV higher. None gave a settled structure with those electrons localised in the gap. A DX centre isn't ruled out.", "With the Fermi level less than 0.49 eV above the valence-band top its energy is below zero, so it would form until it had pushed the Fermi level back."], "on_the_method": {"known_error": "Twenty donors' levels were 0.15 eV from measured ones on average, but the seven deeper than 0.1 eV were 0.4 off and the worst 1.4; formation energies were 0.5 eV off for Schottky and Frenkel pairs, nearly all in halides, and a like calculation of neutral oxygen vacancies was 0.8 eV off."}}, "run_times": {"this_property": ["Our DFT code, r²SCAN single point, 2 runs (5 atoms): 5 s (75 k-points) and 7 s (288 k-points) on 4 vCPUs (AMD EPYC).", "Our DFT code, r²SCAN single point with band energies, 2 runs (5 atoms, 75 k-points): 6 s (bands at 22 k-points) and 9 s (bands at 68 k-points) on 4 vCPUs (AMD EPYC).", "Our DFT code, HSE06 single point with band energies (5 atoms, 144 k-points, bands at 1 k-point): 16 s on 16 vCPUs (AMD EPYC).", "Our DFT code, r²SCAN single point with band energies (5 atoms, 144 k-points, bands at 4 k-points): 3 s on 4 vCPUs (AMD EPYC).", "Our DFT code, r²SCAN DFPT Γ-point phonons, permittivity and Born charges with their ground state (5 atoms, 144 k-points, 405-point k-mesh for the density and further k-points of its own for the field's response): 48 s on 16 vCPUs (Intel Xeon).", "pydefect, finite-size charge corrections, 9 runs: 2 s each on 4 vCPUs (AMD EPYC), summing to 18 s.", "Its runs, timed or not, include those on the perfect crystal, and any on an element, but not those behind its hull of competing phases."]}}